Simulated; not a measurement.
{"formula": "LiTi2O4", "space_group": "C2/m", "property": "refractive index and optical absorption", "method": {"name": "r²SCAN+U by independent particles, moved to HSE06's gap, without excitons, local fields, phonons or spin–orbit coupling", "program": "dft", "known_error": "We have no test on magnets, and in our tests on 54 other crystals with direct gaps over 1.2 eV, it missed the refractive index measured below the gap by 3% on average."}, "notes": ["In a magnet one shift for all transitions is crude, and those within an ion's own shell, which colour many such crystals, are missing.", "HSE06 can hold up moments and open a false gap in a compound that is really a metal, as many with one d electron or a mixed valence are.", "The onsets share the error of HSE06's gap. In our tests on seven magnetic oxides of Ti or V, HSE06's gap was 0.9 to 2.2 eV wider than the measured one.", "The remaining notes are on the crystal's structure and ground state.", "r²SCAN+U can choose the wrong magnetic order, or give one to a crystal that really has none.", "A U can give moments to a compound with one d electron that really has none, as it does the metal SrVO₃, and VO₂, whose ions really pair."], "caution": "The crystal's structure or ground state is in some doubt; see the notes after the results.", "values": {"refractive_index_at_long_wavelengths": 2.6, "electronic_permittivity": 6.75, "refractive_index_at_589_nm": 1.9, "refractive_index_at_589_nm_by_polarisation": {"at 32° from b": 1.7, "at 33° from a": 2.21, "nearly perpendicular to the ab plane": 2.27}, "birefringence_at_long_wavelengths": 0.553, "birefringence_at_589_nm": 0.566, "abbe_number": null, "onset_of_direct_absorption_at_1_per_μm_eV": 1.51, "onset_above_band_gap_eV": 0.05, "onset_of_direct_absorption_at_10_per_μm_eV": 1.53, "direct_absorption_at_589_nm_per_μm": 36, "efficiency_of_an_ideal_solar_cell_0.5_μm_thick_by_direct_absorption_percent": 30.3}, "structure": {"cell": {"a": 12.029, "b": 4.004, "c": 6.531, "beta": 106.14}, "sites": [["Li", "4i", 0.0609, 0, 0.3549], ["Ti", "4i", 0.2877, 0, 0.7138], ["Ti", "4i", 0.3912, 0, 0.2906], ["O", "4i", 0.1118, 0, 0.6736], ["O", "4i", 0.234, 0, 0.3528], ["O", "4i", 0.352, 0, 1.004], ["O", "4i", 0.4423, 0, 0.6419]], "relaxed_in": "r²SCAN+U (U = 1.4 eV on Ti)", "starting_structure": "a calculated one from the Materials Project"}, "ground_state": {"method": "r²SCAN+U", "program": "dft", "energy_above_hull_meV_per_atom": 39, "magnetic_order": "antiferromagnetic"}, "notes_on_the_results": {"notes": ["Every transition is moved up by 0.64 eV, which makes the least direct gap 1.51 eV, as in HSE06. The band gap in HSE06 is 1.46 eV, and without phonons nothing is absorbed between the two.", "The transition across r²SCAN+U's least direct gap is weak: its Kane energy 2|p|²/m is 0.13 eV, as a mean over polarisations. No transition at that point up to 3.0 eV higher has a mean Kane energy of 1 eV. But absorption is strong just above that gap, so the transition across the least direct gap doesn't describe the edge.", "Some polarisation reaches 1 per μm at 1.51 eV, and at 1.60 eV all of them do, a spread of 0.08 eV. The first polarisation lies at 17° from a and the last nearly perpendicular to the ab plane, 86° apart.", "Up to 9 eV, the mean ε₂, smoothed by 0.1 eV, has peaks of 10 at 1.8 eV and 7.0 at 5.6 eV.", "Light of 589 nm lies above the direct gap, so the index there is the real part of a complex one, which we haven't tested and which can change fast with the wavelength. The mean index doesn't rise from 656 nm to 486, where it is 3.10 and 1.20, so it has no Abbe number.", "Sunlight (AM1.5G) offers 30.4 mA/cm² above the band gap of 1.46 eV, of which a film 500 nm thick on a mirror, with no reflection at its front, absorbs 28.4 by direct transitions. With only the radiative loss of a perfect absorber with that gap, a film's efficiency would be 30.3%.", "The remaining notes are on the crystal's structure and ground state.", "Another structure of this formula, one from the Materials Project in space group Imma, lies 39 meV per atom below the crystal."]}, "run_times": {"this_property": ["HSE06 single point with band energies (28 atoms, 36 k-points, bands at 11 k-points, spin-polarised): 78 s on 16 vCPUs (AMD EPYC).", "r²SCAN+U single point with independent-particle optics (28 atoms, 150 k-points, 214 bands, k·p interpolation between the k-points, spin-polarised): 2.8 min on 16 vCPUs (AMD EPYC).", "r²SCAN+U single point with independent-particle optics (28 atoms, 150 k-points, 1 k-point for the optics, 75 empty bands, spin-polarised): 69 s on 16 vCPUs (AMD EPYC).", "Together these used 84 vCPU-minutes."]}}